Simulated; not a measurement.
{"series": "Knocking atoms off bare Al(110), then modified (added O: 8 in the cell, or 8.9 per nm²), along the normal", "what_changes": "the kicked atoms", "about": "These values are gathered from the members' own records, and the series may have further members that aren't given here. A pair of members is compared in the methods that have both. The methods disagree on it if two put it in opposite orders, each by more than any stated margin, and it's otherwise too close to tell if one is within that margin. Signs are counted likewise. A percentage is null where the mean size is within the margin. Agreement between methods doesn't show that they're right.", "quantities": [{"quantity": "the least kick that takes it off, in eV", "methods_and_checks": ["Molecular dynamics in r²SCAN in VASP, on few k-points, with each threshold found to within 3%. Where surfaces are compared, each has one site, chosen for its few bonds to the host, and beside a foreign atom if any is. It needn't be the easiest site. A group's atoms all get the same velocity, and the threshold for a recoil of just one of them could be quite different. A sample was searched again in other functionals. Three thresholds in r²SCAN were checked against electron-beam damage. A threshold's largest part is the energy to free an atom, which was checked by 24 elements' cohesive energies, without zero-point or spin–orbit terms. In r²SCAN those are a mean of 0.36 eV (6%) off, and the differences between elements 0.51 eV (25%), of which 94% have the right sign. The three thresholds meet the marks that were set beforehand, but those differences miss theirs, of 20%, so a comparison between elemental solids is rough."], "members": [{"member": "Al from atom 61, with 6 bonds to Al and O", "r²SCAN": 14.8}, {"member": "O from atom 66, with 2 bonds to Al", "r²SCAN": 10.7, "PBEsol": 10.7, "RPBE": 9.75}]}, {"quantity": "the frozen removal energy, in eV", "methods_and_checks": ["In VASP, on few k-points. The energy to take the kicked atoms far away with every atom frozen, theirs and the slab's, as single points on the r²SCAN structure. The slab and the free atoms are each neutral, and each the lowest that a few starting spins led to. The other methods start from r²SCAN's electronic states, and only rVV10 has long-range dispersion. Nothing relaxes, so it's more than a desorption energy. It can't be measured."], "members": [{"member": "Al from atom 61, with 6 bonds to Al and O", "r²SCAN": 13.2, "r²SCAN+rVV10": 13.38, "PBEsol": 12.85, "RPBE": 11.48}, {"member": "O from atom 66, with 2 bonds to Al", "r²SCAN": 8.65, "r²SCAN+rVV10": 8.72, "PBEsol": 8.84, "RPBE": 8.05}], "agreement": {"margin": 0.1, "all methods": {"on_each_member's_sign": {"agree": 2, "disagree": 0}, "on_each_pair's_order": {"agree": 1, "disagree": 0}}, "r²SCAN+rVV10 against r²SCAN": {"on_each_member's_sign": {"agree": 2, "disagree": 0}, "on_each_pair's_order": {"agree": 1, "disagree": 0}, "mean_difference": 0.125, "mean_absolute_difference_as_percent_of_the_mean_size": 1.1, "mean_absolute_difference_in_changes_between_members_as_percent_of_their_mean_size": 2.4}, "PBEsol against r²SCAN": {"on_each_member's_sign": {"agree": 2, "disagree": 0}, "on_each_pair's_order": {"agree": 1, "disagree": 0}, "mean_difference": -0.08, "mean_absolute_difference_as_percent_of_the_mean_size": 2.5, "mean_absolute_difference_in_changes_between_members_as_percent_of_their_mean_size": 11.9}, "RPBE against r²SCAN": {"on_each_member's_sign": {"agree": 2, "disagree": 0}, "on_each_pair's_order": {"agree": 1, "disagree": 0}, "mean_difference": -1.16, "mean_absolute_difference_as_percent_of_the_mean_size": 10.6, "mean_absolute_difference_in_changes_between_members_as_percent_of_their_mean_size": 24.6}}}]}